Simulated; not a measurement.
{"formula": "CmP3O9·3H2O", "space_group": "P-6", "property": "relaxed structure and formation energy", "method": {"name": "r²SCAN", "program": "dft", "known_error": "On compounds of Pa to Cm in our tests, with or without rVV10, it missed over 50 measured formation enthalpies by 0.07 to 0.08 eV per atom and 147 volumes by 2.2% on average."}, "notes": ["DFT took every step of the relaxation. No distortion of lower symmetry was looked for, except any that an order of spins or orbitals brings, so the crystal may be unstable against one.", "The values with spin–orbit coupling rest on a further run, with no atom moved and the spins started along c. All the others leave it out. With Pa to Cm we haven't tested the coupling's effect on the formation energy against measurement, and it can differ much between functionals and between programs.", "The hull is built from a list of measured and predicted phases of these elements, in the same method. Most of those were relaxed by a learned potential and then loosely by DFT, which in a few left the potential's cell as it was.", "In our tests the cohesive energies of Th to Cm missed by up to 1 eV per atom.", "The density takes Cm's mass number as 247.", "The formation energy leaves out zero-point energy, which matters with so much hydrogen.", "A label such as O1 counts that element's sites, in the structure's order.", "Our list of phases has no other structure of this formula, so none was compared.", "Nearly all the compounds of Cm from which the hull is built are copies of like elements' compounds, so a missing competing phase is likelier than usual.", "Curium has no stable isotope, so this crystal is radioactive.", "The gap in r²SCAN is typically 20 to 30% too narrow, by our tests.", "With spin–orbit coupling a gap in r²SCAN is usually too narrow, so it needn't be nearer the real one than the gap without.", "r²SCAN can choose the wrong magnetic order, or give one to a crystal that really has none."], "caution": "Some of these results are doubtful; see the notes after them.", "structure": {"cell": {"a": 6.646, "c": 6.091}, "sites": [["Cm", "1a", 0, 0, 0], ["H", "6l", 0.0397, 0.4899, 0.1252], ["P", "3k", 0.3841, 0.2766, 0.5], ["O", "3j", 0.0317, 0.3965, 0], ["O", "3k", 0.4764, 0.0958, 0.5], ["O", "6l", 0.2644, 0.2588, 0.2888]], "relaxed_in": "r²SCAN", "before_relaxation": {"source": "a guess, made by putting other elements into another crystal's structure, with its cell estimated from like compounds, by learned potentials and a fit to DFT's volumes", "space_group": "P-6", "cell": {"a": 6.764, "c": 6.049}, "sites": [["Cm", "1a", 0, 0, 0], ["H", "6l", 0.0673, 0.5102, 0.1254], ["P", "3k", 0.386, 0.2696, 0.5], ["O", "3j", 0.0645, 0.4192, 0], ["O", "3k", 0.4832, 0.0967, 0.5], ["O", "6l", 0.2663, 0.2492, 0.2873]]}}, "values": {"formation_energy_eV_per_atom": -1.998, "energy_above_hull_meV_per_atom": 34, "cohesive_energy_eV_per_atom": 4.82, "band_gap_eV": 4.99, "gap_is_direct": false, "least_direct_gap_eV": 5.52, "density_g_per_cm3": 3.83, "volume_Å3_per_atom": 10.59, "magnetic_order": "ferromagnetic", "kind_of_order_is_decided_in_this_method": false, "net_moment_μB_per_formula_unit": 7.0, "formation_energy_with_spin_orbit_eV_per_atom": -1.993, "band_gap_with_spin_orbit_eV": 3.94, "dimensions_of_bonding": 3, "is_polar": false, "nearest_neighbours_Å": {"H–O": 0.97, "P–O": 1.49, "Cm–O": 2.47}, "neighbours": {"Cm": "9 O (6 at 2.47 and 3 at 2.54 Å) [CmO₉ tricapped trigonal prism]", "H": "1 O at 0.97 Å, facing 1 O at 2.06 Å (O–H···O 155°)", "P": "4 O (2 at 1.49 and 2 at 1.60 Å)", "O1": "2 H at 0.97 Å (104° apart) and 1 Cm at 2.54 Å", "O2": "2 P at 1.60 Å (137° apart)", "O3": "1 P at 1.49 Å and 1 Cm at 2.47 Å"}, "lowest_mixture_of_other_formulas": [{"formula": "H3PO4", "space_group": "P2_1/c", "share_of_atoms": 0.727, "formation_energy_eV_per_atom": -1.61, "structure_is_from": "the Materials Project"}, {"formula": "CmPO4", "space_group": "P2_1/c", "share_of_atoms": 0.273, "formation_energy_eV_per_atom": -3.157, "structure_is_by_analogy": true}], "energy_above_that_mixture_meV_per_atom": 34}, "notes_on_the_results": {"notes": ["Another state ties with parallel spins, which are shown by convention.", "The lowest orders that were compared lie within 1 meV per magnetic atom of each other, so in this method the crystal would order only below about 10 K, if at all, unless other pairs of spins couple more strongly.", "Through its 9 O, Cm shares corners with 6 P. Through its 4 O, P shares corners with 2 Cm and 2 P (P–O–P 137°).", "The formation energy is relative to antiferromagnetic distorted double hcp Cm, H₂ molecules, black P (measured enthalpies usually start from red P or else from white P, which lies higher) and O₂ molecules.", "The relaxed crystal is itself among the listed phases, one built by analogy with a form of NdH₆P₃O₁₂.", "The magnetic order is undecided, since the lowest states are too close to rank with confidence.", "The gap depends on the order: in r²SCAN and on the same k-points, another state, with opposed spins and no net moment, has a gap that is 0.07 eV wider.", "The band gap runs from the top of the valence bands at L in the majority spin to the bottom of the conduction bands at A in the other. The least direct gap within one spin lies at L."]}, "run_times": {"relaxation_and_ground_state": ["r²SCAN single point, 2 runs (22 atoms, 4×4×4 k-mesh, spin-polarised): 20 s (light settings) and 33 s on 4 vCPUs (Intel Xeon).", "r²SCAN single point, 5 runs (spin-polarised): from 15 s (44 atoms, 32 k-points, light settings) to 88 s (44 atoms, 108 k-points) on 16 vCPUs (Intel Xeon), summing to 3.5 min.", "r²SCAN relaxation (22 atoms, 4×4×4 k-mesh, spin-polarised, 13 steps): 97 s on 16 vCPUs (Intel Xeon).", "r²SCAN single point with band energies, 3 runs (22 atoms, 6×6×6 k-mesh, spin-polarised): from 42 s (bands at 51 k-points) to 46 s (bands at 69 k-points) on 16 vCPUs (Intel Xeon), summing to 2.2 min.", "r²SCAN single point with band energies (22 atoms, 36 k-points, bands at 15 k-points, spin-polarised): 85 s on 4 vCPUs (Intel Xeon).", "r²SCAN+SOC single point with band energies, 2 runs (22 atoms, 36 k-points): 2.0 min (bands at 15 k-points) and 6.8 min (with a search for the band edges over many further k-points) on 16 vCPUs (Intel Xeon).", "Together these used 4.4 vCPU-hours."]}}